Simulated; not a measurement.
{"formula": "SrCaSn2O6", "space_group": "Pmn2_1", "property": "vacancy", "of": {"defect": "Sr vacancy", "charge": 0}, "method": {"name": "r²SCAN supercell, relaxed in a fixed cell", "program": "dft", "known_error": "In 25 pure metals the vacancy's energy was 0.3 eV from the measured one on average and up to 1.1 eV off, and five vacancies other than O's in compounds with a gap were 0.2 to 1.1 eV too low; no alloy or metallic compound was checked, and of magnetic compounds only two oxides, whose O vacancies were 0.3 and 0.9 eV too high."}, "notes": ["It is in a supercell of 80 atoms that repeats every 11.2 Å.", "In the compound the chemical potential of Sr is at most its element's, and wherever it is lower, the vacancy costs less by as much.", "Only the neutral defect was calculated, though in a crystal with a gap a charged one may cost less.", "The values leave out spin–orbit coupling.", "The remaining notes are on the crystal's structure and ground state.", "The gap in r²SCAN is typically 20 to 30% too narrow, by our tests."], "caution": "Some of these results are doubtful; see the notes after them.", "values": {"formation_energy_with_its_atom_put_in_its_element_eV": 10.21, "the_same_with_no_atom_moved_eV": 11.03, "element_as": "fcc Sr (space group Fm-3m, ferromagnetic in r²SCAN, unlike the real metal; the moments lower that metal by about 8 meV per Sr atom)", "change_of_net_moment_muB": 2.0}, "structure": {"cell": {"a": 7.989, "b": 5.718, "c": 5.622}, "sites": [["Sr", "2a", 0, 0.218, 0], ["Ca", "2a", 0, 0.698, 0.4785], ["Sn", "4b", 0.2493, 0.7526, 0.9925], ["O", "2a", 0, 0.2821, 0.5675], ["O", "2a", 0, 0.7719, 0.8938], ["O", "4b", 0.2009, 0.9524, 0.2926], ["O", "4b", 0.2068, 0.4676, 0.2087]], "relaxed_in": "r²SCAN", "starting_structure": "a calculated one from the Open Quantum Materials Database"}, "ground_state": {"method": "r²SCAN", "program": "dft", "energy_above_hull_meV_per_atom": 10, "magnetic_order": "none"}, "notes_on_the_results": {"notes": ["Relaxing moves the nearest atoms: 8 O by 0.12 Å outwards on average.", "The crystal's gap in r²SCAN is 2.91 eV, and the vacancy leaves 2.0 empty states about 0.3 eV above the valence band.", "Many real oxides, nitrides and halides trap a hole on one or two anions beside a cation's vacancy, and a functional without exact exchange tends to spread it. So such a vacancy's empty levels may lie much deeper in the gap, and nothing here shows that it is a shallow acceptor.", "A learned potential (PET-OMat) gave DFT its first guess, and found no other low minimum by pushing the atoms around this vacancy. Four further starting structures for DFT had a new bond between two of the vacancy's anions. Those gave no clearly lower form. Also relaxed: the same site from a starting structure with bonded anions, 0.67 eV higher (its largest move is O's 1.45 Å and its shortest new contact is O–O at 1.53 Å); the same site from a starting structure with bonded anions, 1.10 eV higher (its largest move is O's 1.15 Å and its shortest new contact is O–O at 1.54 Å); the same site from a starting structure with bonded anions, 1.15 eV higher (its largest move is O's 1.33 Å and its shortest new contact is O–O at 1.53 Å); the same site from a starting structure with bonded anions, 1.24 eV higher."]}, "run_times": {"this_property": ["The learned potential PET-OMat, relaxations of a supercell with a vacancy (79 atoms, 1 defect position): 51 s on 16 vCPUs (AMD EPYC).", "r²SCAN relaxation in a fixed cell, 7 runs (8 k-points): from 27 s (79 atoms, 5 steps) to 96 s (79 atoms, spin-polarised, 11 steps) on 16 vCPUs (AMD EPYC), summing to 6.0 min.", "r²SCAN single point, 15 runs (79 atoms, spin-polarised): from 32 s to 70 s (both of those: 8 k-points) on 16 vCPUs, summing to 12 min.", "r²SCAN single point, 2 runs (20 atoms): 16 s (32 k-points) and 18 s (64 k-points) on 4 vCPUs (AMD EPYC).", "Together these used 5.2 vCPU-hours.", "Its runs, timed or not, include those on the perfect crystal, but not any shared ones behind its element's energy."]}}